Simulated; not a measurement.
{"formula": "Mg3Pt5", "space_group": "Cmmm", "property": "orbital make-up of the electronic states", "method": {"name": "r²SCAN, with Löwdin's projections of the states", "program": "our DFT code", "known_error": "In our tests on 61 crystals, our DFT code and VASP agreed within 0.05 eV on a centre and 1 point on a share nine times in ten, but another choice of orbitals often changes a share by 10 to 60% of itself, and typically moves a centre by 0.1 eV, or by 0.3 for an early metal's d and 0.7 for a metal's p."}, "notes": ["Our DFT code projects the states on free atoms' orbitals, made orthogonal by Löwdin's method, and our own script averages over energy, so counts and shares are approximate.", "A shell's centre is the mean energy of the middle 80% of its filled states, over all its element's atoms, and its marks are the means around their 10% and 90% points. Its count includes its share of the bonds, so a formally empty shell has one too.", "Energies are from the Fermi level, and states are counted down to −12 eV. A shell may have gaps between its marks, so its centre is a mean and needn't be a level. Weight in a distant band can pull a mark far out, and the centre too.", "Densities of states are of both spins, and are converged to about 5%, except beside narrow peaks and in dips. Those at the Fermi level are averaged over about 0.1 eV, so beside a steep edge they take in its tail.", "The rest of the states lies in shells that aren't named, such as most elements' outer s, or in no orbital, as between the atoms. Most metals' empty p shells aren't projected on, so their neighbours' counts and shares take in part of that weight.", "These states are calculated without spin–orbit coupling, which would split Pt 5d."], "structure": {"cell": {"a": 7.599, "b": 7.963, "c": 4.056}, "sites": [["Mg", "2a", 0, 0, 0], ["Mg", "4j", 0, 0.2705, 0.5], ["Pt", "2b", 0.5, 0, 0], ["Pt", "4e", 0.25, 0.25, 0], ["Pt", "4h", 0.2331, 0, 0.5]], "relaxed_in": "r²SCAN", "starting_structure": "a calculated one from the Alexandria database"}, "values": {"filled_shells": {"Pt 5d": {"electrons_per_atom": 9.2, "centre_eV": -3.07, "lower_mark_eV": -5.2, "upper_mark_eV": -1.1}}, "states_at_the_fermi_level_per_eV_per_atom": 0.49, "mean_states_per_eV_per_atom_in_ranges_from_the_fermi_level": {"−1.5 to 0 eV": 0.8, "−0.3 to 0 eV": 0.48, "0 to 0.3 eV": 0.43, "0 to 1.5 eV": 0.23}, "shares_at_the_fermi_level_percent": {"Pt 5d": 64, "the rest": 36}, "states_at_the_fermi_level_per_eV_per_atom_of_its_element": {"Pt 5d": 0.5}}, "ground_state": {"method": "r²SCAN", "program": "our DFT code", "energy_above_hull_meV_per_atom": 1, "magnetic_order": "none"}, "notes_on_the_results": {"notes": ["Within 1.5 eV of the Fermi level the density of states, per eV and atom and averaged over about 0.1 eV, is highest (1.37) at the lower end of that range. Within 1.5 eV of the Fermi level it is lowest (0.17) at +0.85 eV."]}, "run_times": {"this_property": ["Our DFT code, r²SCAN single point with density of states (8 atoms, 441 k-points, 2,304-point k-mesh for the density of states): 17 s on 16 vCPUs (AMD EPYC)."]}}